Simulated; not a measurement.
{"formula": "BeSnN2", "space_group": "I-42d", "property": "refractive index and optical absorption", "method": {"name": "r²SCAN by independent particles, moved to HSE06's gap, without excitons, local fields, phonons or spin–orbit coupling", "program": "dft", "known_error": "In our tests on 54 crystals with direct gaps over 1.2 eV, it missed the refractive index measured below the gap by 3% on average, while Abbe numbers were about a quarter too high, and absorption near the edge was often only half the measured."}, "notes": ["The onsets share the error of HSE06's gap. In our tests on 150 semiconductors to which it gave 1 to 4 eV, HSE06 missed the measured gap by 0.3 eV on average, and was up to about 1 eV too narrow in ionic ones.", "The remaining notes are on the crystal's structure and ground state.", "The gap in r²SCAN is typically 20 to 30% too narrow, by our tests."], "caution": "The crystal's structure or ground state is in some doubt; see the notes after the results.", "structure": {"cell": {"a": 4.433, "c": 8.963}, "sites": [["Be", "4a", 0, 0, 0], ["Sn", "4b", 0, 0, 0.5], ["N", "8d", 0.1978, 0.25, 0.125]], "relaxed_in": "r²SCAN", "starting_structure": "a calculated one from the Open Quantum Materials Database"}, "values": {"refractive_index_at_long_wavelengths": 2.4, "electronic_permittivity": 5.75, "refractive_index_at_589_nm": 2.54, "refractive_index_at_589_nm_by_polarisation": {"across c": 2.58, "along c": 2.45}, "birefringence_at_long_wavelengths": 0.097, "birefringence_at_589_nm": 0.13, "abbe_number": null, "onset_of_direct_absorption_at_1_per_μm_eV": 2.47, "onset_above_band_gap_eV": 0.02, "onset_of_direct_absorption_at_10_per_μm_eV": 3.32, "direct_absorption_at_589_nm_per_μm": 0, "efficiency_of_an_ideal_solar_cell_0.5_μm_thick_by_direct_absorption_percent": 12.8}, "ground_state": {"method": "r²SCAN", "program": "dft", "energy_above_hull_meV_per_atom": 85, "magnetic_order": "none"}, "notes_on_the_results": {"notes": ["Every transition is moved up by 0.73 eV, which makes the least direct gap 2.45 eV, as in HSE06. That is also its band gap.", "The transition across r²SCAN's least direct gap, at Γ, is allowed: its Kane energy 2|p|²/m is 5.63 eV, as a mean over polarisations (8.4 across c and 0.00 along c). That is summed over the 2 transitions within about 0.03 eV of the lowest. Another strong transition lies only 0.12 eV higher, and isn't counted.", "Some polarisation reaches 1 per μm at 2.46 eV, and at 2.57 eV all of them do, a spread of 0.11 eV. By axis, it is first reached at 2.46 eV across c and 2.57 eV along c.", "Up to 9 eV, the mean ε₂, smoothed by 0.1 eV, has peaks of 5.8 at 6.1 eV, 7.1 at 7.4 eV and 6.8 at 8.2 eV.", "The mean index rises by 0.2117 from 656 to 486 nm, for an Abbe number of 7.3, which doesn't count, since the crystal absorbs at or near those wavelengths.", "Sunlight (AM1.5G) offers 6.9 mA/cm² above the band gap of 2.45 eV, of which a film 500 nm thick on a mirror, with no reflection at its front, absorbs 6.5. With only the radiative loss of a perfect absorber with that gap, a film's efficiency would be 12.8%.", "The remaining notes are on the crystal's structure and ground state.", "Another structure of this formula, one built by analogy with a form of BeSiN₂, in space group Pna2_1, lies 28 meV per atom below the crystal."]}, "run_times": {"this_property": ["HSE06 single point (8 atoms, 5×5×5 k-mesh): 8 s on 16 vCPUs (AMD EPYC).", "r²SCAN single point with independent-particle optics (8 atoms, 200 k-points, 100-point k-mesh for the optics, 48 bands, k·p interpolation between the k-points): 12 s on 4 vCPUs (Intel Xeon).", "r²SCAN single point with independent-particle optics (8 atoms, 200 k-points, 1 k-point for the optics, 12 empty bands): 6 s on 4 vCPUs (Intel Xeon).", "Together these used 3.3 vCPU-minutes."]}}